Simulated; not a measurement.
{"material": "amorphous SiO₂/largely crystalline HfO₂ with an oxide layer of 50% Ba and 50% P", "family": "dipole layers between amorphous silica and largely crystalline hafnia", "design": {"dopant": "P", "codopant": "Ba", "share": 50}, "added_cations_1e14_per_cm2": {"Ba": 3.63, "P": 3.63}, "method": "Learned potentials made this structure. NEP89 quenched the two films, and PET-MAD relaxed them, and then, with every mass set to 25 u, melted the middle of the stack at 5000 K, held it at 3200 K for 4.5 ps, cooled it to 1400 K in 9 ps and then to 100 K, and relaxed it. r²SCAN at 500 eV (PAW, Γ point, dipole correction) then relaxed it for up to 12 steps, towards 0.12 eV/Å. Atoms tagged 0 stayed where the potentials put them, and those tagged 2 moved as one body. The undoped stacks' and crystalline oxides' values were calculated beforehand in the DFT code, with the same PAW files. A threshold shift is the vacuum step of a blank, which is the same stack with a layer of HfO₂, less this stack's. In trials with P alone, no chain of bonds joined the silica to the hafnia in 3 of 16 cells. The shift of such a cell is that of two separate faces with the oxide between them, and not of a bonded gate stack.", "check_against_measurements": "This method missed its check: for six elements, differences between mean shifts were 0.32 V off, where 0.25 was allowed and predicting no change gives 0.44. That supports a large change's direction, and not its size. The other quantities are unchecked. No measured shift was compared for Ba. No measured shift was compared for P.", "limits": "There is no silicon channel, gate metal or fixed charge, and the layer was put at the interface by hand. The potentials have no explicit long-range electrostatics. PET-MAD's energies favour large dipoles more than r²SCAN's do, so it probably exaggerates differences between layers. The slab's free faces can set its gap. The melt's height is fixed by an assumed volume for each oxide, which the added thickness mostly repeats.", "note": "This is one small glass. Its step scatters from glass to glass by 0.6 to 1.2 V, depending on the layer, so only the mean of many is a prediction. A state's shares are as the DFT code divides it among the atoms, and another division would give other shares.", "zero_of_the_shifts": "The blank only adds HfO₂ to HfO₂, which should shift nothing, yet its vacuum step lies 0.26 ± 0.05 V from that of the stack with no layer, for an unknown cause. So the zero of these shifts is unsure by about that much, and those from the blank were mostly more negative than the measured ones.", "threshold_shift_of_all_cells_V": {"mean": -0.84, "standard_error": 0.082, "cells": 128, "mean_from_the_stack_with_no_layer": -0.575}, "r2SCAN": {"vacuum_step_hafnia_less_silica_eV": -0.591, "slab_gap_eV": 3.837, "highest_filled_state_shares": {"O": 0.95, "Si": 0.0, "Hf": 0.05, "Ba": 0.0, "P": 0.0}, "lowest_empty_state_shares": {"O": 0.46, "Si": 0.0, "Hf": 0.53, "Ba": 0.0, "P": 0.0}, "threshold_shift_V": -0.58, "largest_force_left_eV_per_angstrom": 0.096, "dopants": {"Ba": {"effective_coordination_number": 5.9, "oxygen_bond_angstrom": 2.741, "share_of_its_oxygens_on_Si": 0.53, "share_of_its_oxygens_on_Hf": 0.32}, "P": {"effective_coordination_number": 3.93, "oxygen_bond_angstrom": 1.543, "share_of_its_oxygens_on_Si": 0.06, "share_of_its_oxygens_on_Hf": 0.69}}, "Si_O_Si_bridges": 45, "oxygens_on_one_Si": 6, "O_O_bonds": 0}, "structure_from_the_learned_potentials": {"cell_angstrom": [10.5, 10.5, 30.0], "elements": "O O O O O Si Si O O O O O O O Si O O Si O O O Si Si Si Si O O Si O O O Si O Si O O O O O O O Si O O O Si O Si O O Si Si O O Si O Si O O Si Si O O O Si O Si O O Si O Si Hf Hf Hf Hf Hf O O O O Hf O O Hf O Hf Hf Hf O O O O Hf O Hf O O O O O O O O O O O O O O O Hf Hf O Hf O Hf O O O Hf O Hf O O O O Hf O Hf O Hf Hf Hf O O O O O O O O O Hf Ba P O O P Ba O P O Ba P O O O O O O O O Ba O O", "tags": "1110111100111110000111101000101100000110110110000100000100101100011000012121212121222121221112221112222122112112122122121111221111112122122122111111111111111111111111", "positions_angstrom": [[3.975, 7.913, 15.836], [2.469, 8.414, 10.779], [2.158, 4.462, 10.066], [6.349, 4.383, 5.801], [7.023, 8.994, 9.32], [3.53, 8.756, 11.972], [1.877, 3.822, 11.552], [4.868, 7.875, 11.622], [3.03, 7.819, 6.154], [0.044, 4.913, 8.532], [10.323, 0.224, 10.105], [8.051, 3.949, 11.977], [8.23, 10.073, 11.534], [5.863, 5.39, 11.674], [2.769, 8.604, 15.001], [4.617, 9.996, 6.322], [5.6, 1.878, 5.808], [1.66, 4.864, 8.588], [2.139, 3.711, 7.556], [2.656, 4.481, 12.718], [7.462, 7.545, 11.506], [6.433, 3.841, 11.554], [2.483, 9.229, 9.37], [7.954, 4.515, 6.066], [6.026, 6.859, 11.055], [3.749, 8.804, 8.503], [10.024, 2.492, 7.487], [2.183, 3.877, 5.935], [6.444, 3.214, 10.023], [4.959, 3.397, 7.881], [0.115, 9.972, 12.785], [9.382, 3.221, 11.431], [3.728, 3.622, 5.505], [8.817, 10.15, 6.202], [9.662, 0.844, 5.47], [1.021, 2.878, 5.34], [1.15, 9.013, 8.5], [3.697, 10.405, 11.916], [6.171, 6.629, 9.439], [2.187, 6.271, 7.993], [0.234, 4.006, 11.827], [3.173, 1.106, 10.89], [5.723, 0.973, 8.28], [9.455, 8.38, 9.905], [2.516, 0.309, 9.658], [6.803, 7.678, 8.353], [1.872, 5.429, 5.526], [10.202, 9.527, 8.984], [5.679, 7.827, 7.184], [2.891, 8.25, 13.399], [5.149, 3.364, 6.253], [10.038, 2.383, 5.859], [9.385, 9.998, 7.703], [8.171, 4.303, 7.681], [5.798, 0.552, 6.698], [4.281, 2.028, 10.198], [9.48, 3.697, 8.429], [8.848, 3.365, 5.32], [9.479, 1.751, 12.155], [4.233, 8.568, 6.988], [8.02, 8.775, 10.592], [9.233, 3.031, 9.852], [7.244, 10.468, 6.318], [8.555, 5.945, 5.549], [9.135, 7.288, 6.268], [2.106, 2.142, 11.572], [5.386, 2.387, 9.085], [8.223, 7.359, 7.627], [0.26, 7.228, 6.446], [1.817, 6.752, 6.482], [8.934, 8.699, 5.467], [9.78, 0.19, 11.657], [0.933, 1.411, 24.244], [4.462, 4.838, 20.406], [3.528, 3.161, 23.159], [9.344, 8.616, 20.112], [8.776, 6.661, 23.136], [3.807, 3.105, 21.088], [2.411, 4.909, 22.864], [1.314, 8.405, 15.671], [7.656, 4.912, 22.852], [1.574, 3.386, 18.421], [4.898, 3.165, 24.633], [7.34, 10.155, 24.669], [6.192, 1.409, 24.256], [1.343, 3.478, 16.291], [3.528, 6.662, 23.157], [9.946, 1.589, 20.434], [8.774, 10.16, 23.135], [2.085, 3.158, 24.68], [6.211, 6.012, 20.371], [1.376, 2.213, 20.301], [4.746, 8.34, 19.396], [6.193, 4.91, 24.253], [10.143, 3.16, 24.611], [0.937, 4.908, 24.246], [4.016, 1.991, 15.148], [8.53, 8.114, 15.437], [9.849, 5.044, 15.707], [4.938, 1.417, 22.674], [4.938, 8.411, 22.672], [7.342, 6.661, 24.667], [2.083, 6.661, 24.673], [5.359, 1.346, 19.339], [7.657, 8.41, 22.848], [10.185, 1.414, 22.654], [7.368, 8.862, 19.862], [3.187, 4.576, 18.988], [10.186, 8.415, 22.656], [8.971, 2.339, 15.838], [0.208, 0.258, 16.516], [6.194, 8.408, 24.251], [8.034, 4.948, 20.222], [7.341, 3.162, 24.669], [0.937, 8.412, 24.244], [3.577, 6.673, 20.995], [3.526, 10.164, 23.156], [4.897, 10.164, 24.628], [6.687, 8.031, 17.193], [2.082, 10.161, 24.677], [0.73, 9.162, 17.55], [8.752, 6.75, 20.931], [9.143, 1.155, 17.439], [9.185, 10.27, 21.146], [10.144, 6.662, 24.61], [4.897, 6.662, 24.632], [8.944, 3.286, 20.997], [4.801, 8.796, 17.406], [2.716, 9.008, 18.12], [6.066, 7.92, 20.825], [6.926, 2.544, 17.597], [2.723, 8.334, 20.091], [8.774, 3.162, 23.136], [3.343, 1.465, 20.057], [2.41, 1.413, 22.861], [10.185, 4.909, 22.658], [1.675, 5.76, 15.23], [2.412, 8.414, 22.863], [4.936, 4.915, 22.673], [3.152, 10.097, 20.904], [10.141, 10.166, 24.61], [7.656, 1.41, 22.858], [0.893, 5.346, 17.704], [8.175, 4.099, 16.551], [7.192, 1.617, 14.0], [4.342, 0.539, 15.304], [0.808, 8.141, 19.591], [5.674, 2.999, 12.64], [0.834, 4.983, 16.209], [1.039, 1.593, 14.414], [6.372, 3.533, 19.869], [8.068, 8.605, 16.774], [2.808, 1.854, 18.232], [4.321, 4.617, 14.52], [6.61, 2.182, 19.072], [9.222, 8.249, 17.832], [6.808, 4.413, 15.341], [5.37, 10.427, 14.397], [4.736, 0.142, 16.776], [7.899, 1.401, 19.441], [7.881, 10.143, 16.831], [2.951, 10.263, 15.074], [10.188, 10.426, 18.943], [10.268, 7.247, 13.791], [8.248, 5.049, 18.347], [10.106, 2.624, 18.498]]}, "structure_after_r2SCAN": {"cell_angstrom": [10.5, 10.5, 30.0], "elements": "O O O O O Si Si O O O O O O O Si O O Si O O O Si Si Si Si O O Si O O O Si O Si O O O O O O O Si O O O Si O Si O O Si Si O O Si O Si O O Si Si O O O Si O Si O O Si O Si Hf Hf Hf Hf Hf O O O O Hf O O Hf O Hf Hf Hf O O O O Hf O Hf O O O O O O O O O O O O O O O Hf Hf O Hf O Hf O O O Hf O Hf O O O O Hf O Hf O Hf Hf Hf O O O O O O O O O Hf Ba P O O P Ba O P O Ba P O O O O O O O O Ba O O", "tags": "1110111100111110000111101000101100000110110110000100000100101100011000012121212121222121221112221112222122112112122122121111221111112122122122111111111111111111111111", "positions_angstrom": [[4.312, 7.896, 15.711], [2.49, 8.419, 10.762], [2.192, 4.479, 10.054], [6.349, 4.383, 5.801], [7.031, 8.981, 9.335], [3.622, 8.76, 11.892], [1.933, 3.795, 11.521], [4.934, 7.876, 11.506], [3.03, 7.819, 6.154], [0.044, 4.913, 8.532], [10.328, 0.24, 10.071], [8.126, 3.985, 11.925], [8.3, 10.036, 11.55], [5.899, 5.357, 11.645], [3.059, 8.55, 14.926], [4.617, 9.996, 6.322], [5.6, 1.878, 5.808], [1.66, 4.864, 8.588], [2.139, 3.711, 7.556], [2.754, 4.359, 12.706], [7.506, 7.501, 11.474], [6.515, 3.822, 11.522], [2.481, 9.236, 9.356], [7.954, 4.515, 6.066], [6.078, 6.822, 11.018], [3.749, 8.804, 8.503], [10.024, 2.492, 7.487], [2.183, 3.877, 5.935], [6.504, 3.198, 9.988], [4.959, 3.397, 7.881], [0.262, 9.996, 12.7], [9.444, 3.22, 11.417], [3.728, 3.622, 5.505], [8.817, 10.15, 6.202], [9.662, 0.844, 5.47], [1.021, 2.878, 5.34], [1.15, 9.013, 8.5], [3.756, 10.408, 11.834], [6.213, 6.585, 9.405], [2.187, 6.271, 7.993], [0.298, 4.002, 11.805], [3.206, 1.106, 10.829], [5.723, 0.973, 8.28], [9.477, 8.367, 9.894], [2.542, 0.319, 9.6], [6.803, 7.678, 8.353], [1.872, 5.429, 5.526], [10.202, 9.527, 8.984], [5.679, 7.827, 7.184], [3.056, 8.219, 13.321], [5.149, 3.364, 6.253], [10.038, 2.383, 5.859], [9.385, 9.998, 7.703], [8.171, 4.303, 7.681], [5.798, 0.552, 6.698], [4.299, 2.067, 10.181], [9.48, 3.697, 8.429], [8.848, 3.365, 5.32], [9.522, 1.749, 12.13], [4.233, 8.568, 6.988], [8.05, 8.755, 10.598], [9.279, 3.01, 9.842], [7.244, 10.468, 6.318], [8.555, 5.945, 5.549], [9.135, 7.288, 6.268], [2.108, 2.114, 11.491], [5.414, 2.394, 9.077], [8.223, 7.359, 7.627], [0.26, 7.228, 6.446], [1.817, 6.752, 6.482], [8.934, 8.699, 5.467], [9.836, 0.193, 11.636], [1.355, 1.563, 23.969], [4.869, 4.993, 20.119], [3.95, 3.313, 22.884], [9.773, 8.769, 19.888], [9.198, 6.813, 22.861], [4.223, 3.262, 20.811], [2.833, 5.062, 22.589], [1.607, 8.394, 15.593], [8.078, 5.064, 22.576], [2.0, 3.51, 18.177], [5.32, 3.317, 24.358], [7.762, 10.307, 24.394], [6.614, 1.561, 23.98], [1.823, 3.617, 16.028], [3.95, 6.815, 22.882], [10.371, 1.738, 20.177], [9.196, 10.313, 22.86], [2.507, 3.31, 24.406], [6.61, 6.154, 20.053], [1.808, 2.385, 20.031], [5.181, 8.472, 19.228], [6.615, 5.063, 23.978], [10.565, 3.312, 24.336], [1.359, 5.06, 23.971], [4.318, 1.938, 14.922], [8.898, 8.147, 15.244], [10.308, 5.143, 15.432], [5.36, 1.569, 22.399], [5.36, 8.563, 22.398], [7.764, 6.813, 24.392], [2.505, 6.813, 24.398], [5.777, 1.487, 19.061], [8.079, 8.562, 22.574], [10.607, 1.566, 22.38], [7.798, 9.05, 19.589], [3.67, 4.707, 18.654], [10.608, 8.567, 22.381], [9.415, 2.443, 15.599], [0.595, 0.339, 16.299], [6.616, 8.56, 23.976], [8.427, 5.081, 19.945], [7.763, 3.314, 24.394], [1.359, 8.564, 23.969], [3.935, 6.77, 20.734], [3.948, 10.316, 22.881], [5.319, 10.316, 24.353], [7.092, 8.136, 17.01], [2.504, 10.313, 24.402], [1.142, 9.278, 17.386], [9.095, 6.914, 20.672], [9.55, 1.261, 17.205], [9.587, 10.432, 20.889], [10.566, 6.814, 24.336], [5.319, 6.814, 24.358], [9.364, 3.436, 20.719], [5.19, 8.838, 17.226], [3.137, 9.116, 17.935], [6.586, 8.054, 20.59], [7.374, 2.634, 17.327], [3.149, 8.475, 19.907], [9.196, 3.314, 22.861], [3.778, 1.612, 19.795], [2.832, 1.565, 22.586], [10.607, 5.061, 22.383], [2.133, 5.905, 15.025], [2.834, 8.566, 22.588], [5.358, 5.068, 22.398], [3.574, 10.268, 20.658], [10.563, 10.319, 24.335], [8.078, 1.562, 22.583], [1.296, 5.454, 17.46], [8.625, 4.212, 16.291], [7.396, 1.679, 14.055], [4.636, 0.484, 15.073], [1.229, 8.275, 19.398], [5.799, 2.954, 12.608], [1.28, 5.104, 15.965], [1.373, 1.668, 14.26], [6.808, 3.656, 19.587], [8.471, 8.699, 16.564], [3.226, 1.977, 17.966], [4.589, 4.583, 14.425], [7.039, 2.302, 18.807], [9.627, 8.379, 17.631], [7.212, 4.441, 15.117], [5.596, 10.359, 14.109], [5.162, 0.153, 16.524], [8.316, 1.521, 19.194], [8.295, 10.24, 16.556], [3.238, 10.215, 14.972], [10.618, 10.575, 18.732], [10.628, 7.326, 13.601], [8.682, 5.176, 18.085], [10.529, 2.745, 18.223]]}, "run_times": ["melt and quench of 2 cells with the learned potential PET-MAD, 64 runs (166 atoms): 2,567 to 7,205 s each on 4 vCPUs (AMD EPYC, Intel Xeon).", "r²SCAN relaxation, 128 runs (166 atoms): 124 to 1,775 s each on 16 vCPUs (AMD EPYC, Intel Xeon).", "HSE06 single point, 4 runs (166 atoms): 391 to 830 s each on 16 vCPUs (AMD EPYC)."]}